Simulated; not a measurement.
{"formula": "MgPt12In3", "space_group": "P4/mmm", "property": "plasma frequency and Fermi velocity", "method": {"name": "r²SCAN", "program": "The DFT code and BoltzTraP2 26.3.1", "known_error": "In our tests on 28 metals, its plasma frequencies missed the measured ones by 13% in the median and were mostly too high, most of all in the magnets Fe and FeSn, at 1.7 and 2.6 times the measured."}, "notes": ["BoltzTraP2 interpolated the bands from 3570 irreducible k-points. The sums over the Fermi surface are at 300 K, without spin–orbit coupling. The plasma frequency is Drude's, unscreened. All electrons are taken to have one mean free path λ, which isn't calculated. Correlations that make electrons heavier are left out."], "structure": {"cell": {"a": 3.993, "c": 15.983}, "sites": [["Mg", "1a", 0, 0, 0], ["Pt", "1c", 0.5, 0.5, 0], ["Pt", "1d", 0.5, 0.5, 0.5], ["Pt", "2h", 0.5, 0.5, 0.2472], ["Pt", "4i", 0, 0.5, 0.1204], ["Pt", "4i", 0, 0.5, 0.3735], ["In", "1b", 0, 0, 0.5], ["In", "2g", 0, 0, 0.247]], "relaxed_in": "r²SCAN", "starting_structure": "a calculated one from the Alexandria database"}, "values": {"plasma_frequency_eV": 4.47, "rms_fermi_velocity_1e5_m_per_s": 3.93, "resistivity_times_mean_free_path_1e-16_ohm_m2": 10.7, "lowest_plasma_frequency_eV": 3.82, "highest_plasma_frequency_eV": 4.77, "resistivity_times_mean_free_path_along_best_axis_1e-16_ohm_m2": 9.38, "resistivity_times_mean_free_path_along_worst_axis_1e-16_ohm_m2": 14.6}, "ground_state": {"method": "r²SCAN", "program": "dft", "energy_above_hull_meV_per_atom": 2, "magnetic_order": "none"}, "notes_on_the_results": {"notes": ["The plasma frequency is 4.77 eV in the ab plane and 3.82 along c, with a root mean square of 4.47. On their own k-mesh, these sums have 0.79 states per eV and atom at the Fermi level.", "The resistivity times λ is 9.38 × 10⁻¹⁶ Ω m² in the ab plane and 14.6 along c, with a harmonic mean of 10.7."]}, "run_times": {"this_property": ["r²SCAN single point with band energies, 17 runs (16 atoms, 196 k-points): from 9 s (bands at 40 k-points) to 98 s (bands at 595 k-points) on 16 vCPUs, summing to 13 min.", "BoltzTraP2, band interpolation and Boltzmann transport, 5 runs (16 atoms): from 5 s (14 bands, 40 irreducible k-points) to 21 s (14 bands, 1,309 irreducible k-points) on 4 vCPUs (AMD EPYC), summing to 47 s.", "BoltzTraP2, band interpolation and Boltzmann transport (16 atoms, 14 bands, 3,570 irreducible k-points): 1.8 min on 32 vCPUs (AMD EPYC).", "Together these used 4.6 vCPU-hours."]}}